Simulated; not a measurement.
{"step": "MoCl5* + H* → MoCl4* + HCl*", "face": "hexagonal MoSi₂(10-11)", "about": "Part of a network of reactions for the thermal atomic layer deposition of MoSi2 on itself. The slab was cut from the crystal at rev-vdW-DF2's lattice (a = 4.612, c = 6.600 Å), and is 6.8 Å thick, with its lowest 45% of atoms held and Si outermost. In rev-vdW-DF2 it had the lowest surface energy, by only 0.7%, of 24 endings of 6 low-index faces that aren't polar, each in its smallest cell, at chemical potentials midway between those of the film's equilibria with its two neighbouring solids. In rev-vdW-DF2's tests of this slab with Cl, CO and an adatom, a finer k-mesh than the energies' moved an energy of adsorption by up to 0.02 eV (1.5%), a wider cell (where the site was the same) by 0.02 eV (1.3%), and more held layers by 0.03 eV (2.0%), where the percentages are of those energies' mean size. The solid MoSi2 of a cycle's reactions is the usual form, against which this one's static energy is +0.028 eV an atom in rev-vdW-DF2. The film is taken to be this form of the crystal, though it may grow in another, or be amorphous.", "method": "Plane-wave PAW DFT in our DFT code. rev-vdW-DF2 made the structures and vibrations, from starts that learned potentials proposed, and r²SCAN+rVV10, optB88-vdW and RPBE are single points on those structures. optB88-vdW is close kin to rev-vdW-DF2, so their agreement shows little, and RPBE has no dispersion, so it binds large fragments too weakly. A star marks what is adsorbed. Each fragment is alone in its cell on a clean face, where a film that grows is crowded and rough. Energies are electronic, with no zero-point energy unless they say so. The slab is Mo18Si42, with its lowest 27 atoms held, in a cell of 1.07 nm² by 25 Å, with a dipole correction. Its k-mesh is 2×2 shifted for structures and 3×3 for energies, which are extrapolated from a Gaussian smearing of 0.2 eV. Each energy had a search for lower electronic states. rev-vdW-DF2's also tested for a magnet, and the other methods have spin only where it found one. Wavenumbers are with the slab held still, so by the reduced mass the stretch of a bond to one of its atoms is too low, by up to about half where that atom is much the lighter. Reactants and products are each at their lowest found, and apart, from runs that aren't among those timed here. For a metal complex that any cycle doses, a whole silane, H2, O2, O3 and N2O, that is only among the forms in which it lands from the gas. Atoms count as bonded within 1.22 times the sum of their covalent radii plus 0.1 Å, and hollows of different stacking aren't told apart.", "search": "The learned potential PET-MAD began 36 scans and 80 guesses with the bonds half made, and refined the lowest, which it also tried at 24 other places. Another learned potential climbed from 32 copies of the lowest tops. DFT tried 1 of the lowest paths, and a lower one may exist. Moves between sites and conformers are taken to be faster than the step. One calculator jumped between all these structures, which is the likely cause of any warning on its trajectory's energy.", "known_errors": ["Against 15 barriers of small molecules on Ru, Rh, Ir and NiAl, derived from measurements (three are those of functionals that match molecular beams, one of them RPBE), the mean absolute error was 0.41 eV (46% of the mean size) in rev-vdW-DF2, 0.50 (55%) in r²SCAN+rVV10, 0.35 (39%) in optB88-vdW and 0.16 (18%) in RPBE. On average rev-vdW-DF2 put the 7 from the gas 0.56 eV (77%) too low, the 5 splittings on the surface 0.29 eV (31%) too low and the 3 recombinations 0.28 eV (22%) too high. In rev-vdW-DF2, 29 differences between them of over 0.2 eV (0.87 on average) were 58% off, and 86% had the right sign. So rev-vdW-DF2 missed our pass mark (0.2 eV and 25%, with differences under 50% off and 85% right in sign). RPBE met it. Trends between faces are barely tested. No measured case had a halogen, a precursor or a large ligand, or was on Mo or a silicide.", "In all 26 whole reactions that were checked against tabulated enthalpies (of metal halides, carbonyls and RuO₄), all four methods put the way from the gaseous precursor to the film too far uphill, by a mean 1.6 to 1.9 eV a molecule (47% to 57% of the mean size). Their spread doesn't show this error, and how it's shared among the steps is unknown.", "A random 162 steps were searched again on PET-MAD alone, about three times as hard and from another seed. In rev-vdW-DF2 its top was over 0.1 eV lower (about 14% of a typical barrier) in 24, and that much higher in 11. Only 10 of the lower ones were converged saddles that lead to the products, and those were at most 0.5 eV lower.", "As a test of the program alone, VASP made r²SCAN+rVV10 single points on the same structures for 1099 steps of smaller fragments without spin. Its barriers differed from our DFT code's by a mean 0.004 eV (0.6% of their mean size), and by at most 0.03."], "outcome": "The top is a saddle that was converged on DFT's forces, with a negative curvature along its mode. DFT relaxations from its two sides gave the structures before and after it. Those could stop at 0.05 eV/Å, so either may be a shelf and no true minimum. It's the highest point of a path of several stages, not all of which DFT followed.", "top_above_the_reactants_eV": {"rev-vdW-DF2": 1.48, "r²SCAN+rVV10": 1.53, "optB88-vdW": 1.51, "RPBE": 1.27, "range": "0.26 eV, 18% of their mean size (0.05 eV without RPBE)"}, "reaction_energy_eV": {"rev-vdW-DF2": 0.91, "r²SCAN+rVV10": 1.25, "optB88-vdW": 0.93, "RPBE": 0.49, "range": "0.76 eV, 85% of their mean size (0.34 eV without RPBE)", "signs": "agree"}, "rates": {"about": "By transition-state theory, at kT/h over the highest in free energy of the top and the two sides, with no tunnelling, diffusion or count of equivalent paths. Where two fragments meet, a constant is per site, and is to be multiplied by both coverages. The adsorbate's atoms vibrate harmonically on a rigid slab, with imaginary modes and those under 50 cm⁻¹ raised to that, which understates the entropy of what is loosely bound.", "°C": [200, 300, 400], "forward": {"rev-vdW-DF2_zero_point_change_to_the_top_eV": -0.02, "rev-vdW-DF2_prefactor_over_the_top_at_300_°C_per_s": "1.4e+14", "log10_rate_constant_per_s": {"rev-vdW-DF2": [-1.5, 1.3, 3.3], "r²SCAN+rVV10": [-2.0, 0.9, 2.9], "optB88-vdW": [-1.9, 1.0, 3.1], "RPBE": [0.7, 3.1, 4.9], "range": [2.7, 2.2, 2.0], "range_without_RPBE": [0.5, 0.4, 0.4]}}, "backward": {"rev-vdW-DF2_zero_point_change_to_the_top_eV": 0.01, "rev-vdW-DF2_prefactor_over_the_top_at_300_°C_per_s": "4.9e+11", "log10_rate_constant_per_s": {"rev-vdW-DF2": [5.6, 6.7, 7.4], "r²SCAN+rVV10": [8.6, 9.2, 9.5], "optB88-vdW": [5.5, 6.5, 7.3], "RPBE": [3.4, 4.8, 5.8], "range": [5.2, 4.4, 3.7], "range_without_RPBE": [3.1, 2.7, 2.2]}}}, "in_rev-vdW-DF2": {"apart": {"MoCl5*": "Mo to 2 Mo and 2 Si; Cl to 1 Si (×3); Cl to 1 Mo and 1 Si", "H*": "H to 1 Mo and 1 Si", "MoCl4*": "Mo to 1 Mo and 3 Si; Cl to 1 Si; Cl to 1 Mo and 1 Si", "HCl*": "no bond to the slab"}, "along_the_path": {"before": {"eV_against_the_top_on_the_structures_mesh": -0.19, "parting_Mo1–Cl5_Å": 2.58, "forming_Cl5–H7_Å": 1.36, "bonded": "Mo to 2 Mo and 2 Si; Cl to 1 Si (×2); Cl to 1 Mo and 1 Si"}, "top": {"eV_against_the_top_on_the_structures_mesh": 0.0, "parting_Mo1–Cl5_Å": 3.29, "forming_Cl5–H7_Å": 1.31, "bonded": "Mo to 2 Mo and 2 Si; Cl to 1 Si (×2); Cl to 1 Mo and 1 Si"}, "after": {"eV_against_the_top_on_the_structures_mesh": -0.38, "parting_Mo1–Cl5_Å": 5.66, "forming_Cl5–H7_Å": 1.31, "bonded": "Mo to 2 Mo and 3 Si; Cl to 1 Si (×2); Cl to 1 Mo and 1 Si"}}, "at_the_top": {"bonds_to_the_slab_Å": {"Mo1–Si(s)": [2.48, 2.75], "Mo1–Mo(s)": [3.14, 3.15], "Cl2–Si(s)": [2.24], "Cl3–Si(s)": [2.15], "Cl4–Mo(s)": [2.49], "Cl4–Si(s)": [2.53]}, "own_bonds_Å": {"Mo1–Cl2": 2.54, "Mo1–Cl3": 2.61, "Mo1–Cl4": 2.4, "Mo1–Cl6": 2.35, "Cl5–H7": 1.31}, "bader_charge_e": -1.28, "bader_charges_e": {"Mo1": 1.11, "Cl2": -0.65, "Cl3": -0.66, "Cl4": -0.56, "Cl5": -0.29, "Cl6": -0.5, "H7": 0.27}, "work_function_eV": {"clean": 5.07, "with_it": 5.29}, "d_band_centre_of_the_bonded_atoms_when_clean_eV": -0.19, "moment_of_the_cell_μB": 1.06, "largest_move_of_a_slab_atom_Å": 0.99, "wavenumbers_cm-1": "108i 35 55 65 80 93 109 119 129 140 152 168 170 209 229 252 285 303 333 384 2571", "structure_Å": "Mo1 0.00 0.00 1.24; Cl2 -1.47 -2.04 1.59; Cl3 2.02 -1.48 1.98; Cl4 -2.11 1.14 1.13; Cl5 1.91 2.37 2.48; Cl6 -0.30 0.13 3.56; H7 2.37 2.98 1.42; Mo(s) 0.12 -1.16 -1.69; Mo(s) -1.19 1.70 -1.11; Si(s) 1.26 1.13 -0.58; Si(s) 2.05 -1.20 -0.16; Si(s) -1.97 -2.43 -0.56; Si(s) -4.24 0.09 0.25"}}, "notes_on_the_results": {"doubts": ["MoCl5* moves an atom of the slab by 0.99 Å, so it doesn't simply lie on the face as that was cut.", "MoCl4* moves an atom of the slab by 0.96 Å, so it doesn't simply lie on the face as that was cut.", "The top moves an atom of the slab by 0.99 Å, so it doesn't simply lie on the face as that was cut."]}, "run_times": ["a search for a fragment's poses with the learned potential PET-MAD (66 atoms): 1,134 s on 16 vCPUs (Intel Xeon).", "a search for a step's saddles with the learned potential PET-MAD (67 atoms): 2,861 s on 16 vCPUs (Intel Xeon).", "rev-vdW-DF2 search for a saddle and its ends in our DFT code, with the learned potential PET-MAD choosing the steps (67 atoms): 1,537 s on 16 vCPUs (Intel Xeon).", "rev-vdW-DF2 relaxation of a slab in our DFT code (60 atoms): 35 s on 16 vCPUs (Intel Xeon).", "rev-vdW-DF2 single point on a slab in our DFT code, with a search for lower electronic states, 3 runs (60 to 67 atoms): 21 to 574 s each on 16 vCPUs (AMD EPYC, Intel Xeon).", "r²SCAN+rVV10 single point on a slab in our DFT code, with a search for lower electronic states, 2 runs (60 to 67 atoms): 94 to 471 s each on 16 vCPUs (Intel Xeon).", "optB88-vdW single point on a slab in our DFT code, with a search for lower electronic states, 2 runs (60 to 67 atoms): 38 to 83 s each on 16 vCPUs (AMD EPYC, Intel Xeon).", "RPBE single point on a slab in our DFT code, with a search for lower electronic states, 2 runs (60 to 67 atoms): 33 to 215 s each on 16 vCPUs (Intel Xeon).", "searches for saddles and their ends with a learned potential, and not DFT (67 atoms): 34 s on one shared H100.", "rev-vdW-DF2 force constants of an adsorbate by finite differences in our DFT code, 2 runs (67 atoms): 710 to 827 s each on 16 vCPUs (Intel Xeon)."]}